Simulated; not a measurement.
{"material": "amorphous Si₆₇Sr₂₄Al₉ oxide", "family": "silicate, aluminate and oxynitride glasses", "design": {"Al": 9, "Mg": 0, "Sr": 24, "La": 0, "Y": 0, "Sc": 0, "Ta": 0, "Ti": 0, "nitrogen": 0}, "nominal_atomic_percent": {"Si": 24.68, "Sr": 8.84, "Al": 3.31, "O": 63.17}, "method": "A learned potential (a NEP fitted to r²SCAN) cooled 16 melts of about 400 atoms from 3870 K at 7 K/ps in LAMMPS. Anions were kept from pairing in the melts, and any percentage of N in the name is of the anions. The densities and neighbours are the potential's, at 300 K, over the 16 that stayed amorphous. The mean coordination counts the anions around a cation, which lie within 2.4 Å of Al, 2.1 Å of Si and 3.3 Å of Sr. The neighbours are counted in the same way. The rest are means over small cells, which the potential quenched faster. r²SCAN in the DFT code relaxed the atoms without spin, in a cell whose volume the potential had set, and HSE06 was run on the result. A gap lies between a cell's highest filled and lowest empty levels at Γ, so tail and defect states count. The formation energy is from the elements' crystals and O₂ and N₂ molecules, with no correction. The quench is many orders of magnitude faster than any real melt's, and the glass has no hydrogen or pores, so a deposited film may be denser or lighter. This composition may crystallise or unmix when it is really melted.", "check_against_measurements": {"summary": "This method's density was compared with 56 measurements on bulk silicate, aluminate and oxynitride glasses, of which 23 were new after the potential's last refit. It was 4% low on average and 11% low at worst, in the only glass with Ta, and a change between two glasses was off by 3.7% (root mean square). Only one glass had Ti, and every one with nitrogen also had Mg, Sr, Sc, Y or La. The number density is the same quantity over the known mean mass, so it has the same errors. No deposited film was compared, and nor was any gap, formation energy or coordination number.", "properties": {"density": {"bar": "met", "least_change_taken_as_resolved": "8%"}, "number density": {"bar": "met", "least_change_taken_as_resolved": "8%"}}}, "density_g_per_cm3": {"mean": 2.867, "standard_error": 0.013}, "atoms_per_nm3": {"mean": 67.242, "standard_error": 0.297}, "mean_coordination": {"mean": 4.695, "standard_error": 0.012}, "formation_energy_ev_per_atom": {"mean": -3.041, "standard_error": 0.007}, "r2scan_gap_ev": {"mean": 4.519, "standard_error": 0.092}, "hse06_gap_ev": {"mean": 5.586, "standard_error": 0.098}, "each_glass_density_g_per_cm3": [2.814, 2.854, 2.877, 2.893, 2.957, 2.824, 2.799, 2.82, 2.839, 2.863, 2.852, 2.991, 2.885, 2.883, 2.829, 2.896], "neighbours": {"Al": {"O": {"number": 4.108, "distance_angstrom": 1.773}}, "Si": {"O": {"number": 4.001, "distance_angstrom": 1.631}}, "Sr": {"O": {"number": 6.852, "distance_angstrom": 2.691}}}, "small_cells": {"asked": 6, "relaxed": 6, "with_hse06": 6, "whose_relaxation_ended_early": 0, "with_crystalline_order": 0}, "run_times": ["a learned potential's quench at 7 K/ps in LAMMPS, 4 melts to a run, 4 runs (399 to 402 atoms): 4,581 to 4,897 s each on 4 vCPUs (AMD EPYC).", "a learned potential's quench of 6 small cells in LAMMPS (79 atoms): 172 s on 4 vCPUs (AMD EPYC).", "r²SCAN relaxation, 6 runs (79 to 81 atoms): 30 to 119 s each on 16 vCPUs (Intel Xeon).", "r²SCAN single point, 6 runs (79 to 81 atoms): 6 to 16 s each on 16 vCPUs (AMD EPYC, Intel Xeon).", "HSE06 single point, 6 runs (79 to 81 atoms): 17 to 45 s each on 16 vCPUs (AMD EPYC, Intel Xeon)."]}